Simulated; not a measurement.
{"material": "amorphous Si₂N₂O", "defect": "Cl in place of N", "method": "These results are calculated by density functional theory, in the hybrid HSE06 unless a key names another functional. The film is modelled by 6 periodic cells, with no surface, which were chosen from 32 for a low energy, a wide gap and few dangling bonds. First the learned potential PET-MAD-S 1.6 quenched 1 from the melt at about 60 K/ps, with springs to keep hot anions from pairing; learned NEP potentials quenched 5 from the melt at about 4 K/ps and a chosen density, with springs against gas molecules, and the learned PET-MAD-S 1.6 annealed those. r²SCAN then aged each by keeping whichever of over 100 local disturbances lowered it, and r²SCAN+rVV10 relaxed it to zero stress. Plain r²SCAN then relaxed its atoms once more. Each site is a random N atom of a cell. The film only relaxes about the defect, and isn't melted or annealed with it, so an impurity that was there during growth may be bonded otherwise. Our plane-wave PAW DFT code relaxed each charge at fixed volume and spin, first in r²SCAN (500 eV) from distorted starts and from the neighbouring charges' structures, and then in HSE06 (450 eV) from the best of those, at the k-point (¼, ¼, ¼), with Γ too for the band edges. Spin–orbit coupling and zero-point motion are left out. Charged cells have Kumagai and Oba's correction, and vertical levels that of Gake et al., both in our own code, with the film's dielectric constants from perturbation theory in r²SCAN, at Γ in one to three of its cells.", "known_error": "In our tests, mostly on vacancies, H and main-group guests in oxides and nitrides, a site's thermodynamic level in HSE06 moved by 0.05 eV in VASP at the same structures (root mean square), by 0.2 in a cell four times as large, and by 0.2 with 60% more starts, which moved a mean of six sites by 0.1. Most hardly moved, and a few by 1 eV or more. Those starts moved HSE06's vertical levels by 0.4 eV, and formation energies in both HSE06 and r²SCAN by 0.2, apart from two sites in Si₃N₄. Where we compared them, HSE06's gaps of such cells lay from about 1.5 eV under measured ones (SiO₂ and AlN) to about 1 over (Nb₂O₅), so whether a level near an edge is in a real film's gap isn't settled.", "check_against_measurements": "We found no measured level of an identified defect in an amorphous nitride. In HSE06, eleven vertical levels in amorphous oxides were 0.9 eV from measured absorption, photoemission and detrapping energies (root mean square), which misses our bar of 0.6, though an absorption also has the attraction that these leave out. The error in a change was 1.2 eV, against 2.1 for predicting none. HSE06's thermodynamic levels in two silicate glasses failed against redox potentials in melts: under 80% of pairs were in order, and changes were worse than predicting none. A melt compensates each charge and these cells don't, and the errors follow the defect's charge, by about 1 eV for each unit.", "warnings": ["Some of these results are doubtful; see the notes after them."], "definitions": "A level is the Fermi level at which two relaxed charges are equal in energy, whatever barrier lies between them. A vertical level keeps the atoms of its first charge, and has no attraction between electron and hole. Each method's edges are its own highest filled and lowest empty levels of the same cell with nothing added. They can be tail states, and they and the film's own traps can lie on the miscoordinated atoms that a fast quench leaves. U is the level at which a charge gains an electron less that at which it loses one. It is given only at sites where every carrier is on or beside the defect, so its mean needn't be the difference of the mean levels. A carrier counts as spread if under about half of it lies in a sphere of 15 atoms' volume. So small a cell can't hold a shallow, hydrogen-like state. A state with no unpaired electron is spin-restricted. Each method has its own state of each charge, which is the lowest that it found, except that one with a spread carrier has to be 0.7 eV lower to count, and one with a carrier trapped elsewhere 0.5 eV. Charges that weren't tried can be lower, as the film itself can trap further carriers. A bond is any contact within 0.45 Å of the covalent radii's sum that no third atom bridges at over 80°. Formation energies have the Fermi level at the method's own valence edge, and exchange atoms with Cl₂ molecules and N₂ molecules. They leave out what the glass itself gained, where undoing the defect shows a gain. An atom's spin or share is that in its Voronoi cell.", "charges_tried": ["+2", "+1", "0", "−1"], "site": "4 of 6", "place_angstrom": [6.7, 1.43, 5.86], "bonds_of_the_N_that_was_there_in_r2scan": "Si at 1.70, Si at 1.73, Si at 1.75 Å", "the_host_cells_atoms_by_number_of_bonds_in_r2scan": {"N": {"2": 1, "3": 42, "4": 1}, "O": {"2": 21, "3": 1}, "Si": {"4": 43, "5": 1}}, "structure_before_relaxing_made_from_the_r2scan_host": {"lattice_angstrom": [[10.914, -0.054, 0.13], [-0.053, 10.966, 0.241], [0.13, 0.241, 10.804]], "positions_angstrom": {"N1": [7.07, 7.89, 7.65], "N2": [8.35, 8.56, 3.06], "N3": [9.15, 5.31, 3.82], "N4": [4.66, 2.95, 1.29], "N5": [0.16, 7.31, 9.92], "N6": [0.18, 7.77, 3.77], "N7": [9.4, 1.36, 2.13], "N8": [4.72, 7.59, 9.45], "N9": [7.15, 4.11, 5.3], "N10": [1.96, 6.48, 0.44], "N11": [10.13, 6.5, 1.86], "N12": [2.48, 6.41, 8.42], "N13": [0.32, 10.53, 9.38], "N14": [7.04, 9.57, 5.29], "N15": [10.69, 0.41, 7.08], "N16": [4.58, 2.88, 9.33], "N17": [0.65, 8.8, 1.21], "N18": [1.11, 5.06, 3.79], "N19": [4.57, 0.67, 7.57], "N20": [6.26, 9.37, 9.93], "N21": [10.74, 10.15, 3.73], "N22": [9.74, 8.45, 8.15], "N23": [2.72, 9.41, 2.91], "N24": [6.81, 4.29, 10.28], "N25": [9.08, 0.67, 4.9], "N26": [0.22, 2.04, 4.36], "N27": [8.83, 8.58, 10.92], "N28": [4.14, 2.86, 6.56], "N29": [2.09, 1.67, 8.58], "N30": [4.63, 4.91, 4.65], "N31": [6.81, 4.12, 2.55], "N32": [9.22, 5.74, 6.67], "N33": [9.28, 2.9, 6.58], "N34": [4.42, 7.42, 1.33], "N35": [1.86, 0.17, 0.3], "N36": [9.03, 4.03, 0.93], "N37": [4.16, 11.0, 5.42], "N38": [3.83, 0.69, 2.48], "N39": [4.1, 5.25, 10.42], "N40": [7.07, 0.14, 3.15], "N41": [5.15, 9.08, 3.41], "N42": [2.75, 3.19, 3.56], "N43": [4.99, 5.14, 7.8], "O44": [4.12, 9.87, 0.55], "O45": [9.26, 8.27, 5.68], "O46": [2.71, 5.19, 6.16], "O47": [7.08, 1.91, 0.96], "O48": [8.5, 10.62, 9.13], "O49": [2.2, 10.32, 7.25], "O50": [0.53, 4.55, 7.42], "O51": [0.39, 3.21, 2.02], "O52": [0.66, 7.03, 6.59], "O53": [3.16, 6.91, 3.8], "O54": [2.4, 3.08, 10.89], "O55": [7.64, 10.5, 0.95], "O56": [7.62, 6.35, 1.67], "O57": [9.33, 3.99, 8.99], "O58": [6.92, 3.19, 7.84], "O59": [5.27, 2.46, 3.88], "O60": [7.24, 6.82, 5.12], "O61": [8.61, 6.26, 9.69], "O62": [4.64, 9.01, 7.33], "O63": [10.91, 2.27, 10.65], "O64": [2.31, 8.95, 9.78], "O65": [3.49, 5.1, 2.18], "Si66": [10.14, 1.57, 5.9], "Si67": [4.92, 8.69, 10.79], "Si68": [10.18, 0.81, 3.57], "Si69": [3.12, 10.66, 1.51], "Si70": [9.83, 4.28, 7.47], "Si71": [10.1, 2.67, 1.21], "Si72": [4.06, 10.4, 3.85], "Si73": [8.49, 4.71, 10.17], "Si74": [4.24, 4.56, 6.29], "Si75": [7.34, 8.14, 6.09], "Si76": [5.95, 3.99, 4.05], "Si77": [0.45, 7.12, 0.78], "Si78": [3.76, 2.05, 8.1], "Si79": [3.02, 5.13, 3.75], "Si80": [7.46, 0.29, 4.84], "Si81": [9.49, 7.61, 9.65], "Si82": [1.08, 3.31, 3.5], "Si83": [1.27, 9.93, 10.63], "Si84": [4.96, 1.43, 6.0], "Si85": [6.85, 9.4, 3.58], "Si86": [3.91, 3.59, 10.72], "Si87": [3.82, 10.33, 7.02], "Si88": [7.53, 2.85, 6.39], "Si89": [4.01, 2.37, 2.79], "Si90": [1.83, 7.37, 9.63], "Si91": [4.12, 6.09, 8.93], "Si92": [8.19, 5.49, 5.26], "Si93": [9.91, 10.19, 8.44], "Si94": [7.82, 0.76, 1.75], "Si95": [9.74, 8.76, 4.12], "Si96": [0.96, 9.08, 2.88], "Si97": [5.79, 8.5, 8.45], "Si98": [8.3, 4.97, 2.28], "Si99": [8.69, 7.56, 1.66], "Si100": [5.88, 3.93, 8.82], "Si101": [3.5, 6.02, 0.91], "Si102": [1.57, 5.78, 7.13], "Si103": [6.31, 3.32, 1.07], "Si104": [1.55, 1.88, 10.25], "Si105": [3.93, 7.98, 2.88], "Si106": [10.0, 7.32, 6.88], "Si107": [7.79, 9.88, 10.4], "Si108": [1.26, 0.34, 7.84], "Si109": [10.73, 6.05, 3.49], "Cl110": [6.7, 1.43, 5.86]}}, "gap_in_hse06_ev": 4.78, "gap_in_r2scan_ev": 3.81, "levels": [{"charges": "+2/+1", "above_valence_edge_in_hse06_ev": 2.79, "below_conduction_edge_in_hse06_ev": 1.99, "above_valence_edge_in_r2scan_ev": 2.09}, {"charges": "+1/0", "above_valence_edge_in_hse06_ev": 0.97, "below_conduction_edge_in_hse06_ev": 3.81, "above_valence_edge_in_r2scan_ev": 0.4}, {"charges": "0/−1", "above_valence_edge_in_hse06_ev": 3.43, "below_conduction_edge_in_hse06_ev": 1.35, "above_valence_edge_in_r2scan_ev": 2.75, "notes_on_hse06": ["Here the spin changes on the atoms beside the Cl, and hardly on the Cl itself."]}, {"charges": "+2/0", "above_valence_edge_in_hse06_ev": 1.88, "below_conduction_edge_in_hse06_ev": 2.9, "above_valence_edge_in_r2scan_ev": 1.25}], "vertical_levels": [{"from_charge": "+1", "to_charge": "+2", "above_valence_edge_in_hse06_ev": 0.43, "below_conduction_edge_in_hse06_ev": 4.35}, {"from_charge": "+1", "to_charge": "0", "above_valence_edge_in_hse06_ev": 3.87, "below_conduction_edge_in_hse06_ev": 0.91}, {"from_charge": "−1", "to_charge": "0", "above_valence_edge_in_hse06_ev": 2.16, "below_conduction_edge_in_hse06_ev": 2.62}], "u_by_charge_in_hse06_ev": {"+1": -1.82, "0": 2.46}, "states_in_hse06": [{"charge": "+2", "unpaired_electrons": 0, "lowest_of_the_charges_tried_at_fermi_levels": "below 1.88 eV", "formation_energy_in_hse06_ev": -0.06, "formation_energy_in_r2scan_ev": 1.14, "correction_included_in_hse06_ev": 1.03, "bonds_of_the_added_Cl": "Si at 2.10, Si at 2.13 Å", "unpaired_electrons_tried_in_either_method": [0], "starts": {"HSE06": 1, "r²SCAN": 11}, "largest_force_ev_per_angstrom": 0.016, "relaxed_positions_of_atoms_that_moved_over_0.15_angstrom": {"N19": [4.49, 0.6, 7.87], "N28": [3.81, 2.9, 6.47], "N37": [3.87, 11.23, 5.31], "N38": [4.01, 0.63, 2.29], "N42": [2.79, 2.68, 3.67], "O46": [2.74, 5.46, 6.05], "O53": [3.2, 7.09, 3.82], "O58": [6.97, 3.34, 7.88], "O62": [4.69, 9.16, 7.15], "Si79": [3.04, 5.45, 3.86], "Si80": [7.58, 0.13, 4.76], "Si84": [3.76, 2.02, 5.01], "Si87": [3.82, 10.52, 7.04], "Si88": [7.66, 3.02, 6.49], "Si89": [4.06, 2.29, 2.55], "Cl110": [6.66, 1.14, 6.36]}}, {"charge": "+1", "unpaired_electrons": 1, "carriers": "on or beside the defect", "formation_energy_in_hse06_ev": 2.73, "formation_energy_in_r2scan_ev": 3.23, "correction_included_in_hse06_ev": 0.22, "bonds_of_the_added_Cl": "Si at 2.10, Si at 2.58 Å", "atoms_with_most_spin": [{"atom": "Si88", "spin": 0.49, "from_the_added_atom_angstrom": 2.6, "bonds": "O at 1.62, N at 1.72, N at 1.75, Cl at 2.58 Å"}, {"atom": "Cl110", "spin": 0.17}], "other_minima": [{"uncorrected_energy_over_this_in_hse06_ev": -0.28, "unpaired_electrons": 1, "carriers": "some trapped elsewhere in the film"}], "unpaired_electrons_tried_in_either_method": [1], "starts": {"HSE06": 2, "r²SCAN": 15}, "largest_force_ev_per_angstrom": 0.022, "relaxed_positions_of_atoms_that_moved_over_0.15_angstrom": {"N1": [6.93, 7.82, 7.53], "N8": [4.67, 7.67, 9.32], "N16": [4.53, 2.94, 9.17], "N19": [4.26, 1.21, 6.89], "N22": [9.57, 8.51, 8.23], "N23": [2.74, 9.44, 2.72], "N28": [3.42, 3.31, 6.43], "N37": [3.74, 11.07, 5.12], "N38": [4.06, 0.64, 2.2], "N41": [5.18, 9.12, 3.26], "N42": [2.8, 2.62, 3.74], "O44": [4.12, 9.8, 0.37], "O46": [2.77, 5.85, 5.99], "O48": [8.59, 10.72, 9.43], "O50": [0.6, 4.67, 7.24], "O52": [0.58, 7.24, 6.7], "O53": [3.16, 7.12, 3.71], "O55": [7.51, 10.42, 1.15], "O59": [5.17, 2.45, 4.04], "O62": [4.75, 9.46, 7.37], "Si69": [3.18, 10.64, 1.34], "Si72": [4.04, 10.4, 3.65], "Si74": [4.1, 4.85, 6.27], "Si78": [3.53, 2.34, 7.89], "Si79": [3.02, 5.48, 3.82], "Si80": [7.51, 0.16, 4.97], "Si82": [1.17, 3.21, 3.58], "Si84": [3.79, 1.96, 5.29], "Si87": [3.78, 10.59, 6.8], "Si89": [4.06, 2.27, 2.65], "Si102": [1.55, 5.99, 7.07], "Si105": [3.97, 8.08, 2.7], "Si106": [9.9, 7.42, 6.94], "Cl110": [7.1, 0.46, 7.0]}}, {"charge": "0", "unpaired_electrons": 0, "carriers": "on or beside the defect", "lowest_of_the_charges_tried_at_fermi_levels": "above 1.88 eV and below 3.43 eV", "formation_energy_in_hse06_ev": 3.7, "formation_energy_in_r2scan_ev": 3.64, "bonds_of_the_added_Cl": "Si at 2.03, Si at 2.45 Å", "shortest_new_or_shortened_unbridged_contacts_between_the_films_cations": ["Si85–Si94 at 2.40 Å"], "other_minima": [{"uncorrected_energy_over_this_in_hse06_ev": 0.24, "unpaired_electrons": 0}], "unpaired_electrons_tried_in_either_method": [0, 2], "starts": {"HSE06": 2, "r²SCAN": 25}, "largest_force_ev_per_angstrom": 0.031, "relaxed_positions_of_atoms_that_moved_over_0.15_angstrom": {"N1": [6.98, 7.8, 7.47], "N7": [9.34, 1.22, 2.18], "N22": [9.59, 8.49, 8.3], "N27": [8.82, 8.46, 11.07], "N40": [6.63, 1.58, 5.66], "N41": [5.23, 9.19, 3.31], "O47": [6.98, 1.74, 1.18], "O48": [8.86, 10.72, 9.83], "O52": [0.56, 7.1, 6.73], "O55": [7.32, 10.26, 1.19], "O56": [7.64, 6.29, 1.81], "O60": [7.28, 6.86, 4.96], "Si75": [7.3, 8.15, 5.95], "Si80": [7.56, 0.18, 5.49], "Si84": [4.89, 1.53, 5.87], "Si85": [6.96, 9.6, 3.44], "Si93": [9.87, 10.27, 8.61], "Si94": [7.74, 0.56, 1.95], "Si99": [8.73, 7.49, 1.8], "Si106": [9.88, 7.38, 6.99], "Si107": [7.81, 9.77, 10.61], "Cl110": [7.71, -0.13, 7.49]}}, {"charge": "−1", "unpaired_electrons": 1, "carriers": "on or beside the defect", "lowest_of_the_charges_tried_at_fermi_levels": "above 3.43 eV", "formation_energy_in_hse06_ev": 7.12, "formation_energy_in_r2scan_ev": 6.39, "correction_included_in_hse06_ev": 0.11, "bonds_of_the_added_Cl": "Si at 2.17 Å", "shortest_new_or_shortened_unbridged_contacts_between_the_films_cations": ["Si84–Si88 at 2.47 Å"], "atoms_with_most_spin": [{"atom": "Si80", "spin": 0.42, "from_the_added_atom_angstrom": 2.2, "bonds": "N at 1.70, N at 1.73, N at 1.96, Cl at 2.17 Å"}], "unpaired_electrons_tried_in_either_method": [1], "starts": {"HSE06": 1, "r²SCAN": 21}, "largest_force_ev_per_angstrom": 0.035, "relaxed_positions_of_atoms_that_moved_over_0.15_angstrom": {"N1": [7.0, 7.73, 7.62], "N13": [0.49, 10.51, 9.26], "N14": [7.09, 9.4, 5.22], "N17": [0.46, 8.84, 1.12], "N19": [4.76, 0.82, 7.55], "N23": [2.61, 9.31, 2.66], "N37": [4.57, 11.18, 5.38], "N38": [3.98, 0.67, 2.45], "N40": [6.83, 0.09, 3.23], "O48": [8.85, 10.7, 9.66], "O49": [2.39, 10.53, 7.08], "O55": [7.48, 10.35, 1.16], "O58": [6.99, 3.4, 7.91], "O62": [4.75, 9.16, 7.32], "Si72": [4.95, 10.79, 3.77], "Si80": [7.4, 0.14, 5.11], "Si84": [5.26, 1.65, 6.02], "Si85": [6.91, 9.25, 3.54], "Si87": [4.03, 10.52, 6.91], "Si88": [7.38, 2.87, 6.42], "Si107": [7.84, 9.83, 10.57], "Cl110": [7.65, 0.09, 7.27]}}], "notes_on_the_results": {"warnings": ["In Si₃N₄, in both HSE06 and r²SCAN, a longer search lowered a few sites of defects in place of N by 2 eV or more, as the network rebonded about them, so these formation energies are the least settled."]}}